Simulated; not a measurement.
{"material": "rutile TiO₂ with 5 Ge for Ti in 8 formula units, with its cations in a quasi-random order, stress-free", "wanted": "its energy against competing phases", "series": ["rutile TiO₂ with 5 M for Ti in 8 formula units, with its cations in a quasi-random order, stress-free: M changes", "rutile TiO₂ with n times 1 Ge for Ti, with its cations in a quasi-random order, stress-free: the share changes"], "method": "Plane-wave PAW DFT in VASP 6.6.1 (a patched build, r10), at 0 K and without spin, in a neutral periodic cell, Ti₃Ge₅O₁₆. It has a cutoff of 600 eV, mostly the GW potentials, a correction for Pulay stress, and 16 k-points, moved a quarter of a step off Γ. Its cations' order is the one in that cell whose pair correlations are nearest to a random alloy's. The learned potential PET-MAD searched for distortions from 34 shaken starts, and PBEsol relaxed its lowest minimum. As the cell repeats, its remaining Ti atoms form endless rows of sites under 4.7 Å apart. Each functional relaxed the atoms and the lattice itself, and went on downhill wherever a vibration at Γ was unstable, alone or with a strain, whose stiffness was taken from the learned potential. So only distortions with this cell's period were tried. Each other phase has its own search and relaxations, in a cell and on a k-mesh of its own. The α-PbO₂-type and brookite cells had no test of their vibrations in DFT. HSE06's energies are for the r²SCAN+rVV10 structures, as PBEsol's on a fine k-mesh plus the hybrid's change from it on a coarse one.", "definitions": "A formula unit is that of the undoped host, TiO₂, with its share of any added or missing atoms. Energies have no zero-point or thermal part, and no surfaces. A cell's framework is the bonds of the cations on Ti's sites, up to 1.3 times each one's mean length. The cell counts as its phase while it keeps most of the ideal framework's bonds, gains few others, and keeps roughly its shape, so it may be tilted, distorted, or rebuilt around a dopant. Coordinations are Hoppe's effective ones. Other compounds of these elements, which weren't tried, may lie lower.", "known_errors": ["Against measurements, where the first method is judged by marks that were set beforehand.", "The enthalpy from undoped rutile to anatase, brookite and α-PbO₂-type TiO₂, in r²SCAN+rVV10, PBEsol, the LDA and HSE06: 3 changes are off by 169%, 287%, 240% and 305% of their mean size (mark 50%); the sign is right in 0, 0, 0 and 0 of 3 (mark 100%). That misses.", "No energy of splitting has a check against measurements.", "Every method here puts undoped anatase, brookite and α-PbO₂-type TiO₂ below rutile, though all three are measured to lie above it.", "In four cases, finer k-meshes moved these energies by up to 1.5 meV per formula unit (6% of that difference), and HSE06's by up to 4 meV (1% of that one).", "A doped cell is one arrangement, and not an average over them. So the arrangement, and the cell's shape, can decide the sign of a change, and of a trend with the share.", "The learned potential slightly favours polar forms. Of the first 135 cells that were searched again from another seed, two ended lower, by 1 and 4 meV per formula unit. "], "a_formula_unit_could_split_into": {"rutile TiO₂": 0.375, "rutile GeO₂": 0.625}, "the anatase phase's energy over the rutile one's, in meV per formula unit": {"r²SCAN+rVV10": 158.4, "PBEsol": 87.2, "LDA": 127.3, "HSE06": 72.6, "methods_agree_on_the_sign": "yes"}, "the α-PbO₂-type phase's energy over the rutile one's, in meV per formula unit": {"r²SCAN+rVV10": 17.1, "PBEsol": 15.0, "LDA": 4.9, "HSE06": 36.6, "methods_agree_on_the_sign": "yes"}, "the brookite phase's energy over the rutile one's, in meV per formula unit": {"r²SCAN+rVV10": 84.0, "PBEsol": 56.0, "LDA": 68.6, "HSE06": 59.6, "methods_agree_on_the_sign": "yes"}, "its energy over the compounds into which it could split, in meV per formula unit": {"r²SCAN+rVV10": 73.4, "PBEsol": 65.1, "LDA": 71.3, "HSE06": 74.2, "methods_agree_on_the_sign": "yes"}, "changes": {"from": "rutile TiO₂, stress-free", "the anatase phase's energy over the rutile one's, in meV per formula unit": {"r²SCAN+rVV10": 162.7, "PBEsol": 150.0, "LDA": 161.9, "HSE06": 163.9, "methods_agree_on_the_sign": "yes"}, "the α-PbO₂-type phase's energy over the rutile one's, in meV per formula unit": {"r²SCAN+rVV10": 43.7, "PBEsol": 37.4, "LDA": 33.4, "HSE06": 42.8, "methods_agree_on_the_sign": "yes"}, "the brookite phase's energy over the rutile one's, in meV per formula unit": {"r²SCAN+rVV10": 99.7, "PBEsol": 97.3, "LDA": 100.0, "HSE06": 100.4, "methods_agree_on_the_sign": "yes"}}, "each_phase_in_r²SCAN+rVV10": {"rutile": {"space_group": "Immm", "a_b_c_A": [4.475, 4.475, 2.909], "volume_per_formula_unit_A3": 29.13, "mean_bond_A_and_coordination": {"Ge": [1.899, 6.0], "Ti": [1.94, 6.0]}, "framework's_bonds": {"ideal": 48, "lost": 0, "new": 0}, "largest_shift_from_an_ideal_site_A": 0.05, "HSE06_gap_eV": 3.42}, "anatase": {"space_group": "P2", "a_b_c_A": [3.724, 3.724, 9.286], "volume_per_formula_unit_A3": 32.2, "mean_bond_A_and_coordination": {"Ti": [1.938, 6.0], "Ge": [1.892, 6.0]}, "framework's_bonds": {"ideal": 48, "lost": 0, "new": 0}, "largest_shift_from_an_ideal_site_A": 0.06, "HSE06_gap_eV": 4.41}, "α-PbO₂-type": {"space_group": "P1", "a_b_c_A": [4.406, 5.384, 4.813], "volume_per_formula_unit_A3": 28.54, "mean_bond_A_and_coordination": {"Ge": [1.899, 5.9], "Ti": [1.936, 5.7]}, "framework's_bonds": {"ideal": 48, "lost": 0, "new": 0}, "largest_shift_from_an_ideal_site_A": 0.1, "HSE06_gap_eV": 4.21}, "brookite": {"space_group": "P1", "a_b_c_A": [8.935, 5.328, 5.06], "volume_per_formula_unit_A3": 30.11, "mean_bond_A_and_coordination": {"Ge": [1.892, 6.0], "Ti": [1.942, 5.9]}, "framework's_bonds": {"ideal": 48, "lost": 0, "new": 0}, "largest_shift_from_an_ideal_site_A": 0.1, "HSE06_gap_eV": 4.33}, "rutile TiO₂": {"space_group": "P4_2/mnm", "a_b_c_A": [4.584, 4.584, 2.951], "volume_per_formula_unit_A3": 31.0, "mean_bond_A_and_coordination": {"Ti": [1.954, 6.0]}, "framework's_bonds": {"ideal": 48, "lost": 0, "new": 0}, "largest_shift_from_an_ideal_site_A": 0.0, "HSE06_gap_eV": 3.4}, "rutile GeO₂": {"space_group": "P4_2/mnm", "a_b_c_A": [4.404, 4.404, 2.875], "volume_per_formula_unit_A3": 27.87, "mean_bond_A_and_coordination": {"Ge": [1.887, 6.0]}, "framework's_bonds": {"ideal": 48, "lost": 0, "new": 0}, "largest_shift_from_an_ideal_site_A": 0.0, "HSE06_gap_eV": 3.77}}, "run_times": ["a search with the learned potential PET-MAD, 6 runs (24 atoms): 45 to 70 s each on 16 vCPUs (AMD EPYC, Intel Xeon).", "PBEsol relaxation in VASP, 14 runs (24 atoms): 66 to 577 s each on 16 vCPUs (AMD EPYC, Intel Xeon).", "PBEsol forces on displaced atoms in VASP, 15 runs (24 atoms): 512 to 2,540 s each on 16 vCPUs (AMD EPYC, Intel Xeon).", "r²SCAN+rVV10 relaxation in VASP, 9 runs (24 atoms): 410 to 1,492 s each on 16 vCPUs (AMD EPYC, Intel Xeon).", "PBEsol permittivity and Born charges by perturbation theory in VASP, 5 runs (24 atoms): 721 to 1,353 s each on 16 vCPUs (AMD EPYC, Intel Xeon).", "r²SCAN+rVV10 forces on displaced atoms in VASP, 12 runs (24 atoms): 468 to 1,381 s each on 16 vCPUs (AMD EPYC, Intel Xeon).", "r²SCAN+rVV10 forces on a crystal that slides across the grid in VASP, 8 runs (24 atoms): 154 to 896 s each on 16 vCPUs (AMD EPYC, Intel Xeon).", "r²SCAN+rVV10 relaxation under constant forces in VASP (24 atoms): 992 s on 16 vCPUs (AMD EPYC).", "r²SCAN+rVV10 levels on a fine mesh in VASP (24 atoms): 658 s on 16 vCPUs (Intel Xeon).", "PBEsol relaxation under constant forces in VASP (24 atoms): 424 s on 16 vCPUs (AMD EPYC).", "PBEsol levels on a fine mesh in VASP, 7 runs (24 atoms): 126 to 451 s each on 16 vCPUs (AMD EPYC, Intel Xeon).", "LDA relaxation in VASP, 6 runs (24 atoms): 92 to 877 s each on 16 vCPUs (AMD EPYC, Intel Xeon).", "LDA forces on displaced atoms in VASP, 6 runs (24 atoms): 81 to 717 s each on 16 vCPUs (AMD EPYC, Intel Xeon).", "LDA permittivity and Born charges by perturbation theory in VASP (24 atoms): 1,179 s on 16 vCPUs (AMD EPYC).", "LDA relaxation under constant forces in VASP (24 atoms): 274 s on 16 vCPUs (AMD EPYC).", "LDA levels on a fine mesh in VASP (24 atoms): 166 s on 16 vCPUs (AMD EPYC).", "HSE06 single point in VASP, 6 runs (24 atoms): 557 to 1,095 s each on 32 vCPUs (AMD EPYC, Intel Xeon).", "dielectric-dependent hybrid single point in VASP (24 atoms): 607 s on 32 vCPUs (Intel Xeon)."]}